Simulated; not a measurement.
{"formula": "Ti2NbS6", "space_group": "C2/m", "property": "orbital make-up of the electronic states", "method": {"name": "r²SCAN+rVV10, with Löwdin's projections of the states", "program": "our DFT code", "known_error": "In our tests on 61 crystals, our DFT code and VASP agreed within 0.05 eV on a centre and 1 point on a share nine times in ten, but another choice of orbitals often changes a share by 10 to 60% of itself, and typically moves a centre by 0.1 eV, or by 0.3 for an early metal's d and 0.7 for a metal's p."}, "notes": ["Our DFT code projects the states on free atoms' orbitals, made orthogonal by Löwdin's method, and our own script averages over energy, so counts and shares are approximate.", "A shell's centre is the mean energy of the middle 80% of its filled states, over all its element's atoms, and its marks are the means around their 10% and 90% points. Its count includes its share of the bonds, so a formally empty shell has one too.", "Energies are from the Fermi level, and states are counted down to −17 eV. A shell may have gaps between its marks, so its centre is a mean and needn't be a level. Weight in a distant band can pull a mark far out, and the centre too.", "Densities of states are of both spins, and are converged to about 5%, except beside narrow peaks and in dips. Those at the Fermi level are averaged over about 0.1 eV, so beside a steep edge they take in its tail.", "The rest of the states lies in shells that aren't named, such as most elements' outer s, or in no orbital, as between the atoms. Most metals' empty p shells aren't projected on, so their neighbours' counts and shares take in part of that weight."], "values": {"filled_shells": {"Ti 3d": {"electrons_per_atom": 2.7, "centre_eV": null, "lower_mark_eV": null, "upper_mark_eV": -1.4}, "Nb 4d": {"electrons_per_atom": 3.9, "centre_eV": null, "lower_mark_eV": null, "upper_mark_eV": -1.0}, "S 3p": {"electrons_per_atom": 4.5, "centre_eV": -3.42, "lower_mark_eV": -5.2, "upper_mark_eV": -1.7}}, "states_at_the_fermi_level_per_eV_per_atom": 0.34, "mean_states_per_eV_per_atom_in_ranges_from_the_fermi_level": {"−1.5 to 0 eV": 0.21, "−0.3 to 0 eV": 0.27, "0 to 0.3 eV": 0.49, "0 to 1.5 eV": 0.69}, "shares_at_the_fermi_level_percent": {"Ti 3d": 41, "Nb 4d": 31, "S 3p": 23, "the rest": 5}, "states_at_the_fermi_level_per_eV_per_atom_of_its_element": {"Ti 3d": 0.63, "Nb 4d": 0.96, "S 3p": 0.12}}, "structure": {"cell": {"a": 15.266, "b": 3.392, "c": 7.227, "beta": 107.15}, "sites": [["Ti", "4i", 0.3319, 0, 0.6649], ["Nb", "2a", 0, 0, 0], ["S", "4i", 0.1682, 0, 0.0931], ["S", "4i", 0.1669, 0, 0.572], ["S", "4i", 0.4995, 0, 0.7515]], "relaxed_in": "r²SCAN+rVV10", "starting_structure": "a calculated one from the Alexandria database"}, "ground_state": {"method": "r²SCAN+rVV10", "program": "our DFT code", "energy_above_hull_meV_per_atom": 25, "magnetic_order": "none"}, "notes_on_the_results": {"notes": ["Part of Ti 3d lies far down, among the s bands, which pull its lower mark down to −8.3 eV, and can pull its centre too, which comes out at −3.52 eV, so neither is given as a value.", "Part of Nb 4d lies far down, among the s bands, which pull its lower mark down to −10.2 eV, and can pull its centre too, which comes out at −4.19 eV, so neither is given as a value.", "Within 1.5 eV of the Fermi level the density of states, per eV and atom and averaged over about 0.1 eV, is highest (1.74) at the upper end of that range. Within 1.5 eV of the Fermi level it is lowest (0.067) at −0.60 eV."]}, "run_times": {"this_property": ["Our DFT code, r²SCAN+rVV10 single point with density of states (9 atoms, 605 k-points, 4,000-point k-mesh for the density of states): 43 s on 16 vCPUs (AMD EPYC)."]}}